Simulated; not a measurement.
{"formula": "Ce4O4I3Cl", "space_group": "P4mm", "property": "a calculation that gave no result", "of": {"calculation": "the spins' linear response", "settings": {"transition": "Curie", "functional": "r2SCAN"}}, "method": {"name": "the spins' linear response, for the crystal as relaxed in r²SCAN+rVV10", "program": "dft"}, "notes": ["The remaining notes are on the crystal's structure and ground state.", "r²SCAN leaves the 4f electron of trivalent Ce at the Fermi level, which can make an insulator a metal. A partly filled 4f shell has several states in r²SCAN, and a calculation can end in one that is up to 0.1 eV per atom above the lowest.", "The ground state leaves out spin–orbit coupling, which may narrow or close its gap.", "Beside the open 4f shell of trivalent Ce, Eu or Yb, the gap in r²SCAN+rVV10 usually opens at the 4f levels, and was 4 to 8 times too narrow in our tests on five oxides.", "r²SCAN+rVV10 can choose the wrong magnetic order, or give one to a crystal that really has none."], "caution": "The crystal's structure or ground state is in some doubt; see the notes after the results.", "structure": {"cell": {"a": 4.091, "c": 17.083}, "sites": [["Ce", "1a", 0, 0, 0], ["Ce", "1a", 0, 0, 0.4647], ["Ce", "1b", 0.5, 0.5, 0.1376], ["Ce", "1b", 0.5, 0.5, 0.6029], ["O", "2c", 0.5, 0, 0.0699], ["O", "2c", 0.5, 0, 0.535], ["I", "1a", 0, 0, 0.2472], ["I", "1a", 0, 0, 0.7132], ["I", "1b", 0.5, 0.5, 0.8928], ["Cl", "1b", 0.5, 0.5, 0.3888]], "relaxed_in": "r²SCAN+rVV10", "starting_structure": "a calculated one, made by putting other elements into a structure from the Materials Project or the Crystallography Open Database and relaxing it with the learned potential PET-OMat"}, "ground_state": {"method": "r²SCAN+rVV10", "program": "dft", "energy_above_hull_meV_per_atom": 22, "magnetic_order": "ferrimagnetic"}, "notes_on_the_results": {"notes": ["The calculation in r²SCAN gave no ordering temperature. In this calculation the order doesn't hold, since some of its spins turn over or die, so there are no values.", "The remaining notes are on the crystal's structure and ground state.", "In its magnetic order, a distortion shifts atoms by up to 0.02 Å, which is averaged out in the structure that is given."]}, "run_times": {"this_calculation": ["r²SCAN single point (24 atoms, 30 k-points, spin-polarised, light settings): 13 min on 16 vCPUs (Intel Xeon)."]}}